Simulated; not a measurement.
{"formula": "Y3Rh2PtIn3", "space_group": "P-62m", "property": "orbital make-up of the electronic states", "method": {"name": "r²SCAN, with Löwdin's projections of the states", "program": "our DFT code", "known_error": "In our tests on 61 crystals, our DFT code and VASP agreed within 0.05 eV on a centre and 1 point on a share nine times in ten, but another choice of orbitals often changes a share by 10 to 60% of itself, and typically moves a centre by 0.1 eV, or by 0.3 for an early metal's d and 0.7 for a metal's p."}, "notes": ["Our DFT code projects the states on free atoms' orbitals, made orthogonal by Löwdin's method, and our own script averages over energy, so counts and shares are approximate.", "A shell's centre is the mean energy of the middle 80% of its filled states, over all its element's atoms, and its marks are the means around their 10% and 90% points. Its count includes its share of the bonds, so a formally empty shell has one too.", "Energies are from the Fermi level, and states are counted down to −12 eV, or −17 for Y 4d, In 5s and In 5p. A shell may have gaps between its marks, so its centre is a mean and needn't be a level. Weight in a distant band can pull a mark far out, and the centre too.", "Densities of states are of both spins, and are converged to about 5%, except beside narrow peaks and in dips. Those at the Fermi level are averaged over about 0.1 eV, so beside a steep edge they take in its tail.", "The rest of the states lies in shells that aren't named, such as most elements' outer s, or in no orbital, as between the atoms. Most metals' empty p shells aren't projected on, so their neighbours' counts and shares take in part of that weight.", "The d shell of Y is wide enough to take in part of the neighbours' states, so its weight in the filled states and at the Fermi level can be too high.", "These states are calculated without spin–orbit coupling, which would split In 5p and Pt 5d."], "values": {"filled_shells": {"Y 4d": {"electrons_per_atom": 2.0, "centre_eV": -2.36, "lower_mark_eV": -5.5, "upper_mark_eV": -0.4}, "Rh 4d": {"electrons_per_atom": 8.5, "centre_eV": -2.23, "lower_mark_eV": -3.2, "upper_mark_eV": -1.2}, "Pt 5d": {"electrons_per_atom": 9.0, "centre_eV": -3.51, "lower_mark_eV": -4.8, "upper_mark_eV": -2.3}, "In 5s": {"electrons_per_atom": 1.1, "centre_eV": -6.01, "lower_mark_eV": -8.1, "upper_mark_eV": -1.9}, "In 5p": {"electrons_per_atom": 2.2, "centre_eV": -2.72, "lower_mark_eV": -5.7, "upper_mark_eV": -0.4}}, "states_at_the_fermi_level_per_eV_per_atom": 0.55, "mean_states_per_eV_per_atom_in_ranges_from_the_fermi_level": {"−1.5 to 0 eV": 0.57, "−0.3 to 0 eV": 0.56, "0 to 0.3 eV": 0.77, "0 to 1.5 eV": 0.47}, "shares_at_the_fermi_level_percent": {"Y 4d": 37, "In 5p": 32, "Rh 4d": 15, "Pt 5d": 4, "In 5s": 2, "the rest": 9}, "states_at_the_fermi_level_per_eV_per_atom_of_its_element": {"Y 4d": 0.62, "Rh 4d": 0.37, "Pt 5d": 0.22, "In 5s": 0.033, "In 5p": 0.53}}, "structure": {"cell": {"a": 7.513, "c": 3.932}, "sites": [["Y", "3f", 0.4067, 0, 0], ["Rh", "2d", "1/3", "2/3", 0.5], ["Pt", "1a", 0, 0, 0], ["In", "3g", 0.7397, 0, 0.5]], "relaxed_in": "r²SCAN", "starting_structure": "a calculated one from the Open Quantum Materials Database"}, "ground_state": {"method": "r²SCAN", "program": "our DFT code", "energy_above_hull_meV_per_atom": 28, "magnetic_order": "none"}, "notes_on_the_results": {"notes": ["Within 1.5 eV of the Fermi level the density of states, per eV and atom and averaged over about 0.1 eV, is highest (0.84) at +0.20 eV. It stays above half of that from −0.42 to +0.72 eV. Within 1.5 eV of the Fermi level it is lowest (0.23) at +1.30 eV."]}, "run_times": {"this_property": ["Our DFT code, r²SCAN single point with density of states (9 atoms, 324 k-points, 1,700-point k-mesh for the density of states): 21 s on 16 vCPUs (AMD EPYC)."]}}